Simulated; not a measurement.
{"formula": "RbAlF4", "space_group": "I4/mcm", "property": "spin–orbit splittings at the band edges", "method": {"name": "r²SCAN with spin–orbit coupling", "program": "dft", "known_error": "In our tests on 11 semiconductors with no atom heavier than tellurium, r²SCAN's split-off energies were typically 5% under the measured ones (in Carrier and Wei, arXiv:cond-mat/0403409), while its gaps are usually too narrow, and its spin splittings have had only one test against measurement (Sakano et al., arXiv:1205.3005)."}, "notes": ["The bands, and so the gap, were made self-consistent with spin–orbit coupling, with no atom moved.", "The crystal has an inversion, which with time reversal keeps every level twofold, so no band's spins are split.", "Coordinates of k are in the reciprocal axes of the conventional cell.", "The remaining notes are on the crystal's structure and ground state.", "A real form can lie above another if it is made at high pressure or temperature. DFT can also misrank two forms, as r²SCAN puts rutile above anatase, and hcp Co above bcc.", "The gap of a halide in r²SCAN is typically 25 to 35% too narrow, by our tests."], "structure": {"cell": {"a": 11.682, "c": 12.531}, "sites": [["Rb", "4a", 0, 0, 0.25], ["Rb", "16l", 0.1595, 0.6595, 0.1864], ["Al", "4d", 0, 0.5, 0], ["Al", "16k", 0.0767, 0.2077, 0], ["F", "8g", 0, 0.5, 0.1395], ["F", "8h", 0.2808, 0.7808, 0], ["F", "16k", 0.0013, 0.6558, 0], ["F", "16k", 0.0665, 0.8578, 0], ["F", "32m", 0.0795, 0.2091, 0.1404]], "relaxed_in": "r²SCAN", "starting_structure": "a measured one from the Crystallography Open Database"}, "values": {"r²SCAN_gap_without_the_coupling_eV": 8.06, "r²SCAN_gap_with_the_coupling_eV": 8.04, "valence_top_at": "zone-boundary point k = (0, 0, 1)", "conduction_bottom_at": "Γ", "valence_spin_splitting_meV": 0, "valence_spin_splitting_coefficient_α_eV_Å": 0, "conduction_spin_splitting_meV": 0, "conduction_spin_splitting_coefficient_α_eV_Å": 0}, "ground_state": {"method": "r²SCAN", "program": "dft", "energy_above_hull_meV_per_atom": 6, "magnetic_order": "none"}, "notes_on_the_results": {"notes": ["Without the coupling, neither edge is a threefold level that lies clear of the other bands, so no split-off energy is given.", "The remaining notes are on the crystal's structure and ground state.", "The crystal's relaxation began in space group I-4c2 with 60 atoms in the primitive cell, and ended within 0.03 Å of the higher symmetry of space group I4/mcm.", "The crystal lies 6 meV per atom above another structure of this formula, a measured one (COD 1000455) in space group P4/mbm."]}, "run_times": {"this_property": ["r²SCAN+SOC single point with band energies (60 atoms, 16 k-points, with a search for the band edges over many further k-points): 89 s on 16 vCPUs (Intel Xeon)."]}}